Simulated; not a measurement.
{"formula": "Ba2Mg5Zn4", "space_group": "C2/m", "property": "electric field gradients and quadrupole couplings", "method": {"name": "r²SCAN", "program": "dft", "known_error": "In our tests on 74 crystals, 83 quadrupole couplings of various elements lay typically 10% from the measured ones, and within 25% four times in five, though small ones can be far off."}, "notes": ["The gradients are for atoms at rest. Vzz is the tensor's principal value of largest size. A coupling is the size of eQVzz/h, for the isotope's tabulated quadrupole moment Q (Stone, IAEA, INDC(NDS)-0833, 2021). A site's number counts its element's sites in the structure's order."], "caution": "Some of these results are doubtful; see the notes after them.", "values": {"sites": {"Ba": {"Vzz_1e21_V_per_m2": 4.84, "asymmetry": 0.33, "isotope": "137Ba", "quadrupole_coupling_size_MHz": 27.6, "highest_NQR_line_MHz": 14.1}, "Mg1": {"Vzz_1e21_V_per_m2": 1.11, "asymmetry": 0.86, "isotope": "25Mg", "quadrupole_coupling_size_MHz": 5.34, "highest_NQR_line_MHz": 1.45}, "Mg2": {"Vzz_1e21_V_per_m2": -1.53, "asymmetry": 0.64, "isotope": "25Mg", "quadrupole_coupling_size_MHz": 7.39, "highest_NQR_line_MHz": 2.08}, "Zn1": {"Vzz_1e21_V_per_m2": -4.5, "asymmetry": 0.05, "Vzz_axis": "along a (towards a neighbouring Zn)", "isotope": "67Zn", "quadrupole_coupling_size_MHz": 13.3, "highest_NQR_line_MHz": 3.98}, "Zn2": {"Vzz_1e21_V_per_m2": -4.4, "asymmetry": 0.37, "Vzz_axis": "towards a neighbouring Zn", "isotope": "67Zn", "quadrupole_coupling_size_MHz": 13.0, "highest_NQR_line_MHz": 3.79}}}, "structure": {"cell": {"a": 13.521, "b": 6.373, "c": 8.57, "beta": 126.42}, "sites": [["Ba", "4i", 0.2756, 0, 0.8437], ["Mg", "2a", 0, 0, 0], ["Mg", "8j", 0.0533, 0.2509, 0.3564], ["Zn", "4i", 0.2248, 0, 0.3779], ["Zn", "4i", 0.3808, 0, 0.3214]], "relaxed_in": "r²SCAN", "starting_structure": "a calculated one from the Alexandria database"}, "ground_state": {"method": "r²SCAN", "program": "dft", "energy_above_hull_meV_per_atom": 54, "magnetic_order": "none"}, "notes_on_the_results": {"notes": ["At Ba, Mg1 and Mg2, a coarser mesh of k-points may change the gradient by up to a quarter, or by 0.04 × 10²¹ V/m² where it is small.", "Where the asymmetry is near 1, Vzz's sign and axis say little."]}, "run_times": {"this_property": ["r²SCAN single point with electric field gradients, 2 runs (11 atoms): 20 s (320 k-points) and 38 s (640 k-points) on 16 vCPUs (Intel Xeon)."]}}